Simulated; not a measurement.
{"formula": "Ta2Rh2InSb", "space_group": "I-42d", "property": "band gap", "method": {"name": "HSE06, without phonons or spin–orbit coupling, but for the values that name the coupling", "program": "dft"}, "notes": ["The change that spin–orbit coupling makes to the gap is from HSE06 made self-consistent with it."], "structure": {"cell": {"a": 6.15, "c": 12.325}, "sites": [["Ta", "8c", 0, 0, 0.2463], ["Rh", "8d", 0.2592, 0.25, 0.125], ["In", "4a", 0, 0, 0], ["Sb", "4b", 0, 0, 0.5]], "relaxed_in": "r²SCAN", "starting_structure": "a calculated one from the Open Quantum Materials Database"}, "values": {"band_gap_eV": 1.33, "gap_type": "direct", "valence_top_at": "Γ", "conduction_bottom_at": "Γ", "least_direct_gap_eV": 1.33, "band_gap_with_spin_orbit_eV": 1.21, "least_direct_gap_with_spin_orbit_eV": 1.21}, "ground_state": {"method": "r²SCAN", "program": "dft", "energy_above_hull_meV_per_atom": 19, "band_gap_eV": 0.92, "band_gap_with_spin_orbit_eV": 0.86, "magnetic_order": "none"}, "notes_on_the_results": {"on_the_method": {"known_error": "In our tests on 13 compounds of Ru, Rh or Os without moments, to which it gave under 2.3 eV, HSE06's gap was always wider than the measured one, by 0.35 eV on average."}}, "run_times": {"this_property": ["HSE06 single point with band energies (12 atoms, 75 k-points, bands at 3 k-points): 60 s on 16 vCPUs (AMD EPYC).", "HSE06 single point (12 atoms, 16 k-points): 12 s on 16 vCPUs (AMD EPYC).", "HSE06+SOC single point (12 atoms, 16 k-points): 74 s on 16 vCPUs (AMD EPYC).", "Together these used 39 vCPU-minutes."]}}